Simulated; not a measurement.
{"formula": "Cd3ZnSe4", "space_group": "P-43m", "property": "Seebeck coefficient against doping and temperature", "of": {"carriers": "electrons"}, "method": {"name": "Boltzmann equation at a constant relaxation time, on r²SCAN's bands with spin–orbit coupling and without rVV10", "program": "The DFT code and BoltzTraP2 26.3.1"}, "notes": ["BoltzTraP2 interpolated the bands from 73 k-points that symmetry leaves distinct, and misses further points near the edges by about 1 meV.", "Each mass is that of one parabolic band with as many electrons and the same conductivity or Seebeck coefficient.", "While one sign of carrier conducts, the coefficient depends on how the relaxation time changes with energy, and not on its length. The second set of values has scattering in proportion to the density of states, which in doped crystals missed measurements by more, nearly always falling short, and sometimes had the wrong sign.", "The highest power factor is sought among the dopings of 10¹⁷ to 10²¹ per cm³ that give the coefficient the carriers' own sign, and leave the Fermi level within 0.5 eV of the gap.", "Doping only moves the Fermi level in the static crystal's bands, which is crude at 10²¹ per cm³. Phonon drag and polarons are left out, and whether the crystal can be so doped or so heated isn't calculated.", "The remaining notes are on the crystal's structure and ground state.", "The gap in r²SCAN+rVV10 is typically 20 to 30% too narrow, by our tests."], "caution": "Some of these results are doubtful; see the notes after them.", "values": {"net_doping_per_cm3": [1e+18, 1e+19, 1e+20, 1e+21], "seebeck_coefficient_microvolt_per_K": {"300 K": [-211, -71, null, null], "600 K": [-301, -130, null, null], "900 K": [-358, -177, -62, null]}, "seebeck_coefficient_with_scattering_by_density_of_states_microvolt_per_K": {"300 K": [-161, -37, null, null], "600 K": [-243, -79, null, null], "900 K": [-294, -116, -14, null]}, "conductivity_over_relaxation_time_1e18_per_ohm_m_s": {"300 K": [0.25, 2.2, null, null], "600 K": [0.23, 2.0, null, null], "900 K": [0.21, 1.9, 13, null]}, "undoped_seebeck_coefficient_microvolt_per_K": {"600 K": -706, "900 K": -459}, "undoped_seebeck_coefficient_with_scattering_by_density_of_states_microvolt_per_K": {"600 K": -909, "900 K": -598}, "undoped_conductivity_over_relaxation_time_1e18_per_ohm_m_s": {"600 K": 9.8e-05, "900 K": 0.0064}, "undoped_carriers_of_each_sign_per_cm3": {"600 K": 380000000000000.0, "900 K": 2.7e+16}, "fermi_level_above_the_conduction_band_bottom_eV": {"300 K": [0.01, 0.14, null, null], "600 K": [-0.05, 0.12, null, null], "900 K": [-0.13, 0.09, 0.5, null]}, "conductivity_mass_in_electron_masses": {"300 K": [0.11, 0.13, null, null], "600 K": [0.13, 0.14, null, null], "900 K": [0.14, 0.15, 0.21, null]}, "seebeck_mass_in_electron_masses": {"300 K": [0.11, 0.11, null, null], "600 K": [0.11, 0.12, null, null], "900 K": [0.12, 0.12, 0.15, null]}, "highest_power_factor_over_relaxation_time_1e10_W_per_m_K2_s": {"300 K": 1.3, "600 K": 3.5, "900 K": 6.3}, "doping_at_that_power_factor_per_cm3": {"300 K": 3e+18, "600 K": 9e+18, "900 K": 2e+19}, "seebeck_coefficient_at_that_power_factor_microvolt_per_K": {"300 K": -134, "600 K": -135, "900 K": -132}, "gap_of_these_bands_eV": 1.11}, "structure": {"cell": {"a": 5.984}, "sites": [["Cd", "3c", 0, 0.5, 0.5], ["Zn", "1a", 0, 0, 0], ["Se", "4e", 0.2376, 0.2376, 0.2376]], "relaxed_in": "r²SCAN+rVV10", "starting_structure": "a calculated one from the Materials Project"}, "ground_state": {"method": "r²SCAN+rVV10", "program": "dft", "energy_above_hull_meV_per_atom": 9, "magnetic_order": "none"}, "notes_on_the_results": {"notes": ["The bands have a gap of 1.11 eV, against a gap of 1.22 eV without spin–orbit coupling.", "Within 0.3 eV of their bottom, the conduction bands have minima at Γ (one valley).", "The undoped values hang on the gap, and the coefficient above all on the assumption that electrons and holes have the same relaxation time. At 600 and 900 K they hold only for a perfect crystal, since a real one's defects can outnumber so few carriers. At 600 K the coefficient can be tens of μV/K off, since the sums count no state over 18 kT from the Fermi level. At 300 K the gap is too wide for the sums to give them.", "A null Seebeck coefficient at one doping is where the Fermi level would lie over 0.5 eV beyond the gap, which wasn't calculated."], "on_the_method": {"known_error": "In our only tests with gaps over 1 eV in r²SCAN, on three oxides and TiCoSb, whose gaps reach 2.2 eV, it fell short of all 14 measured coefficients, typically by a third."}}, "run_times": {"this_property": ["r²SCAN single point, 2 runs (8 atoms): 8 s (54 k-points) and 8 s (256 k-points) on 4 vCPUs (AMD EPYC).", "r²SCAN single point with band energies, 2 runs (8 atoms, 54 k-points): 7 s (bands at 2 k-points) and 9 s (bands at 19 k-points) on 4 vCPUs (AMD EPYC).", "r²SCAN+SOC single point with band energies, 3 runs (8 atoms, 54 k-points): from 12 s (bands at 19 k-points) to 24 s (bands at 50 k-points) on 16 vCPUs (AMD EPYC), summing to 51 s.", "r²SCAN+SOC single point with band energies (8 atoms, 54 k-points, bands at 8 k-points): 25 s on 4 vCPUs (AMD EPYC).", "BoltzTraP2, band interpolation and Boltzmann transport (8 atoms, 18 bands, 73 irreducible k-points): 15 s on 4 vCPUs (Intel Xeon).", "BoltzTraP2, band interpolation and search for valleys (8 atoms, 18 bands, 73 irreducible k-points): 10 s on 4 vCPUs (Intel Xeon).", "Together these used 19 vCPU-minutes."]}}